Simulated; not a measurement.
{"formula": "SrTi4O8", "space_group": "P-1", "property": "magnetic ordering temperature, exchange couplings and magnons", "method": {"name": "r²SCAN+U (U = 1.4 eV on Ti) fit to collinear orders' energies, with a classical Monte Carlo", "program": "The DFT code and UppASD 6.0.2", "known_error": "On oxides and fluorides with a U it was mostly too low, and came within a quarter of the measured ordering temperature for 7 of 9 in our first test but only 1 of 11 in a second, where it gave 0.1 to 2 times the measured one, and it was far too high for a ferromagnetic iodide."}, "notes": ["These values belong to the calculated collinear order, which may well not be the real one, and another order would have others.", "The couplings are from the energies of collinear orders, with the relaxed crystal held. 18 runs were made, in cells of up to 52 atoms. The k-meshes have 30 to 60 points.", "The model leaves out anisotropy, which can hold a collinear order against a small gain.", "The Curie–Weiss temperature is much rougher than an ordering temperature, and can have the wrong sign where couplings compete.", "A coupling's neighbours are the number of such pairs that an atom of its first site has, on average.", "With the same couplings, quantum spins S would have mean-field and Curie–Weiss temperatures (S + 1)/S times as large as these classical ones.", "With a U the couplings and magnons may still be too strong. Classical spins order too low, which can hide that in the temperature.", "An element's sites are numbered as they come in the structure.", "The remaining notes are on the crystal's structure and ground state.", "r²SCAN+U can choose the wrong magnetic order, or give one to a crystal that really has none.", "A U can give moments to a compound with one d electron that really has none, as it does the metal SrVO₃, and VO₂, whose ions really pair.", "With a U, an order of the d orbitals can distort a crystal far more than it really does."], "caution": "Some of these results are doubtful; see the notes after them.", "structure": {"cell": {"a": 6.006, "b": 6.022, "c": 6.625, "alpha": 63.21, "beta": 78.73, "gamma": 60.62}, "sites": [["Sr", "1a", 0, 0, 0], ["Ti", "2i", 0.0101, 0.7191, 0.553], ["Ti", "2i", 0.4984, 0.2485, 0.5053], ["O", "2i", 0.155, 0.3245, 0.6807], ["O", "2i", 0.1575, 0.8432, 0.6777], ["O", "2i", 0.3058, 0.6842, 0.342], ["O", "2i", 0.319, 0.1868, 0.328]], "relaxed_in": "r²SCAN+U (U = 1.4 eV on Ti)", "starting_structure": "a calculated one from the Alexandria database"}, "values": {"neel_temperature_K": null, "mean_field_temperature_K": null, "curie_weiss_temperature_K": -17, "model_keeps_the_order": false, "magnon_bandwidth_meV": null, "mean_spins_with_what_they_induce_μB": {"Ti2": 1.0}, "chief_couplings": [{"pair": "Ti2–Ti2", "distance_Å": 3.01, "neighbours": 2, "spins": "opposed", "J_meV": -1.75}, {"pair": "Ti2–Ti2", "distance_Å": 5.22, "neighbours": 1, "spins": "opposed", "J_meV": -0.23}, {"pair": "Ti2–Ti2", "distance_Å": 5.25, "neighbours": 1, "spins": "opposed", "J_meV": -0.14}, {"pair": "Ti2–Ti2", "distance_Å": 6.01, "neighbours": 2, "spins": "parallel", "J_meV": 0.05}, {"pair": "Ti2–Ti2", "distance_Å": 6.02, "neighbours": 2, "spins": "parallel", "J_meV": 0.05}, {"pair": "Ti2–Ti2", "distance_Å": 6.07, "neighbours": 2, "spins": "parallel", "J_meV": -0.31}]}, "ground_state": {"method": "r²SCAN+U", "program": "dft", "energy_above_hull_meV_per_atom": 78, "magnetic_order": "antiferromagnetic"}, "notes_on_the_results": {"notes": ["They are fitted to E = −Σ J e·e over pairs of unit vectors, so a positive J favours parallel spins. There are 11 couplings, out to 6.6 Å, which take in those of longer bonds. Of the couplings, 4 are too small to tell from none, and taken as none. The fit misses the energies by 0.03 meV per spin, where those energies span 4.1 meV per spin. One of the orders lies 0.15 meV per spin below the calculated order.", "All of one atom's couplings add up to: Ti2 +3.47 meV. In such a sum each counts as positive where it favours this order. In the model, parallel spins lie 3.9 meV per spin above this order, with the structure held.", "Cooled in UppASD, the model ends in a spiral or canted state, 0.14 meV per spin below this order. That gain is 7.2% of the cooled state's energy. In that state the Ti2–Ti2 pairs at 5.22 Å that are opposed in this order have a mean cosine of +1.00, and the Ti2–Ti2 pairs at 6.07 Å that are parallel in this order have a mean cosine of −1.00.", "In a classical Monte Carlo (UppASD) the cooled state orders at 2.3 K, against 14 K in mean field. Since that state isn't the collinear order that was calculated, neither of its temperatures is given as a value. In two directions or three the order has next to no stiffness against a slow twist, since its couplings are weak there, or cancel. The Monte Carlo's figure then rests on what little holds the order together, and on the shape of the sample that was simulated, so it isn't given as a value. Whether and where the real crystal orders would also depend on quantum fluctuations and on the anisotropy, which is left out.", "The remaining notes are on the crystal's structure and ground state.", "The crystal's relaxation began in space group C2/m with 13 atoms in the primitive cell, and didn't keep that symmetry.", "Against the structure on which the magnetic orders were first compared, the lowest one's relaxation shifts atoms by up to 0.07 Å."]}, "run_times": {"this_property": ["r²SCAN+U single point, 18 runs (spin-polarised): from 29 s (26 atoms, 60 k-points) to 2.3 min (52 atoms, 36 k-points) on 16 vCPUs (AMD EPYC), summing to 24 min.", "UppASD, classical Heisenberg Monte Carlo temperature scan with the model's ground state (4 spins and 20 couplings per cell, supercells of some thousands of spins): 4.7 min on 16 vCPUs (Intel Xeon).", "Together these used 7.8 vCPU-hours."]}}